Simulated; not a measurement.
{"formula": "LiHo3Ge2O8F2", "space_group": "C2/c", "property": "point defect", "of": {"defect": "Cl on O's site", "site": ["O", "8f", 0.1556, 0.4313, 0.3665]}, "method": {"name": "HSE06 supercell at one k-point, with the atoms held where r²SCAN left them after a search in PBEsol, and corrected for its size", "program": "VASP 6.6.1, with our DFT code for the band gap and the permittivities, and pydefect 0.10.1 for the correction"}, "notes": ["Only the nearest neighbours are listed, so longer bonds may be left out.", "The remaining notes are on the crystal's structure and ground state.", "Ho is calculated as trivalent, with its 4f electrons held in the core, so their moment and levels are left out. Its PAW file is pslibrary's, regenerated with an added f projector that was set by agreement with VASP.", "The gap in r²SCAN is usually too narrow, but the 4f levels that are left out, above all Pr's and Tb's, can really lie inside a wide gap, and make the real one narrower still."], "caution": "Some of these results are doubtful; see the notes after them.", "values": {"host_band_gap_eV": 6.18, "stable_charges": [1, -1], "transition_levels": [{"charges": "+1/-1", "above_valence_band_eV": 4.17, "below_conduction_band_eV": 2.01}]}, "structure": {"cell": {"a": 17.533, "b": 5.04, "c": 11.574, "beta": 130.71}, "sites": [["Li", "4c", 0.25, 0.25, 0], ["Ho", "4e", 0, 0.7104, 0.25], ["Ho", "8f", 0.1212, 0.2939, 0.1496], ["Ge", "8f", 0.1455, 0.2645, 0.4901], ["O", "8f", 0.0329, 0.4229, 0.4283], ["O", "8f", 0.1321, 0.0796, 0.9756], ["O", "8f", 0.1556, 0.4313, 0.3665], ["O", "8f", 0.2285, 0.4055, 0.6712], ["F", "8f", 0.0701, 0.0929, 0.6676]], "relaxed_in": "r²SCAN", "starting_structure": "a measured one from the Crystallography Open Database"}, "ground_state": {"method": "r²SCAN", "program": "our DFT code", "energy_above_hull_meV_per_atom": 7, "magnetic_order_without_4f_moments": "none"}, "notes_on_the_results": {"notes": ["Charges from +1 to −1 were calculated, in a supercell of 96 atoms whose images lie 11.6 Å apart. There, at one mean-value k-point, away from Γ, VASP relaxed 13 defect structures with PBEsol, and then, with r²SCAN, the best at each charge that the defect held. A relaxation stops, often at its first step in the second functional, once it is predicted to gain under 4 meV more in the first or 8 meV in the second, and that gain is counted. One that runs out of steps may have up to 50 meV left. The size correction (after Kumagai and Oba) uses a static permittivity of 11.4 to 16.5 by axis. Of three sites it is on the one that is lowest at a charge of +1, by 0.18 and 0.29 eV in PBEsol. Its other charges were started only there, and on another site its levels may differ. Of the four sites that O has, only three were calculated.", "VASP then ran HSE06 on three of the defect's structures and on the perfect cell, with the atoms held. Those are the states that were stable in r²SCAN or might become so, and the hybrid hasn't tested any other charge. The valence-band top is the perfect cell's highest level, moved by r²SCAN's step from its k-point to the true top, and the gap of 6.2 eV is HSE06's by our DFT code. The 4f electrons of Ho are held in the core, so any band edge, level or trapping that they would bring is left out.", "As the Fermi level rises through the gap, the defect's charge goes from +1 to −1. (+1/−1) lies 4.17 eV above the valence-band top and 2.01 eV below the conduction-band bottom. It takes more than one electron at once (negative U), and there the charge 0 lies 0.29 eV higher.", "Counting from the valence-band top, the study from r²SCAN's energies, in the same gap, has (+1/−1) at 4.09 eV.", "At a charge of +1, it has 2 Ge at 2.26 to 2.78 Å, 1 Li at 2.62 Å and 2 Ho at 2.69 to 2.81 Å, where O had 2 Ge at 1.76 to 2.89 Å, 1 Li at 2.09 Å and 2 Ho at 2.27 to 2.54 Å, and lies 0.4 Å off the site, and one Li atom has moved 1.4 Å away from the defect's site. At a charge of −1, it has 1 Li at 2.50 Å, 1 F at 2.67 Å, 4 Ho at 2.68 to 3.49 Å, 4 O at 2.73 to 2.91 Å and 2 Ge at 2.96 to 3.33 Å, where O had 2 Ge at 1.76 to 2.89 Å, 1 Li at 2.09 Å, 2 Ho at 2.27 to 2.54 Å and 2 O at 2.92 to 2.98 Å, and lies 1.5 Å off the site, and one Li atom has moved 1.2 Å off its site.", "HSE06 often makes so wide a gap too narrow, by a few tenths of an eV or, in the widest, by over 2 eV, so levels may lie further from one edge or both than is given, and one just inside the true gap may be missed."], "on_the_method": {"known_error": "Twenty donors' levels were 0.13 eV from measured ones on average, but the eight deeper than 0.1 eV were 0.3 off and the worst 1.2."}}, "run_times": {"this_property": ["Our DFT code, r²SCAN single point (32 atoms, 24 k-points): 35 s on 4 vCPUs (Intel Xeon).", "Our DFT code, HSE06 single point (32 atoms, 24 k-points): 2.0 min on 16 vCPUs (AMD EPYC).", "Our DFT code, r²SCAN single point with band energies (32 atoms, 72 k-points, bands at 4 k-points): 17 s on 16 vCPUs (Intel Xeon).", "Our DFT code, r²SCAN DFPT Γ-point phonons, permittivity and Born charges with their ground state (32 atoms, 24 k-points, 24-point k-mesh for the field's response in a reduced basis): 26 min on 16 vCPUs (Intel Xeon).", "pydefect, finite-size charge corrections, 14 runs: 2 to 3 s each on 4 vCPUs, summing to 32 s.", "Its runs, timed or not, include those on the perfect crystal, and the semilocal search for the defect's structures."]}}